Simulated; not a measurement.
{"material": "amorphous SiO₂/largely crystalline HfO₂ with an oxide layer of 50% Ce and 50% Dy", "family": "dipole layers between amorphous silica and largely crystalline hafnia", "design": {"dopant": "Ce", "codopant": "Dy", "share": 50}, "added_cations_1e14_per_cm2": {"Ce": 3.63, "Dy": 3.63}, "method": "Learned potentials made this structure. NEP89 quenched the two films, and PET-MAD relaxed them, and then, with every mass set to 25 u, melted the middle of the stack at 5000 K, held it at 3200 K for 4.5 ps, cooled it to 1400 K in 9 ps and then to 100 K, and relaxed it. r²SCAN in our DFT code at 500 eV (PAW, Γ point, dipole correction) then relaxed it for up to 12 steps, towards 0.12 eV/Å. Atoms tagged 0 stayed where the potentials put them, and those tagged 2 moved as one body. The undoped stacks' and crystalline oxides' values were calculated beforehand in our DFT code, with the same PAW files. A threshold shift is the vacuum step of a blank, which is the same stack with a layer of HfO₂, less this stack's. The learned potential is poor for open 4f shells, so it melted Y in place of Dy, and only the DFT relaxation tells the two apart. There Dy is trivalent, with its 4f electrons held in the core, so their levels are left out of the gap.", "check_against_measurements": "This method missed its check: for six elements, differences between mean shifts were 0.32 V off, where 0.25 was allowed and predicting no change gives 0.44. That supports a large change's direction, and not its size. The other quantities are unchecked. No measured shift was compared for Ce. Measured with Dy alone, in other stacks: about −0.25 V from a 1 nm cap, of which an unknown share reached the interface (Van Elshocht et al., Journal of Vacuum Science and Technology B 27, 209, 2009).", "limits": "There is no silicon channel, gate metal or fixed charge, and the layer was put at the interface by hand. The potentials have no explicit long-range electrostatics. PET-MAD's energies favour large dipoles more than r²SCAN's do, so it probably exaggerates differences between layers. The slab's free faces can set its gap. The melt's height is fixed by an assumed volume for each oxide, which the added thickness mostly repeats.", "note": "This is one small glass. Its step scatters from glass to glass by 0.6 to 1.2 V, depending on the layer, so only the mean of many is a prediction. A state's shares are as our DFT code divides it among the atoms, and another division would give other shares.", "caution": "Some of these results are doubtful; see the notes after them.", "zero_of_the_shifts": "The blank only adds HfO₂ to HfO₂, which should shift nothing, yet its vacuum step lies 0.26 ± 0.05 V from that of the stack with no layer, for an unknown cause. So the zero of these shifts is unsure by about that much, and those from the blank were mostly more negative than the measured ones.", "threshold_shift_of_all_cells_V": {"mean": -0.493, "standard_error": 0.064, "cells": 121, "mean_from_the_stack_with_no_layer": -0.224}, "r2SCAN": {"vacuum_step_hafnia_less_silica_eV": -1.486, "slab_gap_eV": 1.516, "highest_filled_state_shares": {"O": 0.91, "Si": 0.01, "Hf": 0.02, "Ce": 0.05, "Dy": 0.01}, "lowest_empty_state_shares": {"O": 0.04, "Si": 0.0, "Hf": 0.0, "Ce": 0.96, "Dy": 0.0}, "threshold_shift_V": -0.132, "largest_force_left_eV_per_angstrom": 0.584, "dopants": {"Ce": {"effective_coordination_number": 4.8, "oxygen_bond_angstrom": 2.232, "share_of_its_oxygens_on_Si": 0.33, "share_of_its_oxygens_on_Hf": 0.71}, "Dy": {"effective_coordination_number": 5.91, "oxygen_bond_angstrom": 2.326, "share_of_its_oxygens_on_Si": 0.33, "share_of_its_oxygens_on_Hf": 0.76}}, "Si_O_Si_bridges": 41, "oxygens_on_one_Si": 14, "O_O_bonds": 0}, "structure_from_the_learned_potentials": {"cell_angstrom": [10.5, 10.5, 29.0], "elements": "O O O O Si O Si O O O O O Si O O Si Si Si O Si Si O O O Si O Si O O Si O O O Si O O O O O Si Si O O Si O O O O O Si Si O O O O O O Si Si O Si O O O Si Si O O Si O O Si O O Hf Hf O O O O O O O O O Hf Hf O Hf O Hf Hf Hf Hf O O Hf O Hf O O O O O O O O Hf Hf O Hf Hf Hf O O O Hf O O O O O O Hf O Hf O O O O O O Hf Hf O O O Hf O O O O Hf Hf O Ce O O Ce O Dy O Dy O O Dy Ce Dy O O O Ce O O O O", "tags": "1011000011011110101110010000111011011111000100010111010000001110010100101121121211222112121112222122121112122222112222212112111112122121111222121111111111111111111111", "positions_angstrom": [[1.116, 6.863, 11.52], [8.443, 6.073, 7.729], [0.09, 8.886, 12.924], [4.293, 8.872, 9.284], [9.724, 2.888, 8.21], [2.887, 0.908, 7.914], [4.263, 3.494, 6.882], [10.034, 6.24, 5.719], [0.662, 9.04, 10.124], [2.469, 9.15, 11.924], [4.219, 4.968, 6.216], [8.793, 6.332, 10.402], [3.656, 1.756, 9.074], [7.322, 1.948, 10.919], [9.678, 2.763, 12.005], [7.697, 0.242, 5.74], [3.596, 3.315, 11.478], [8.454, 5.959, 6.096], [9.766, 8.902, 17.092], [6.787, 3.458, 10.973], [9.046, 7.444, 17.186], [3.634, 6.554, 8.077], [2.22, 6.694, 5.913], [2.585, 4.536, 11.14], [1.938, 1.7, 6.828], [7.77, 4.581, 5.505], [6.352, 8.117, 5.999], [4.83, 7.526, 5.855], [7.419, 4.311, 9.714], [5.2, 10.019, 9.995], [9.165, 0.234, 11.567], [3.028, 2.708, 6.126], [8.912, 8.805, 8.821], [8.695, 5.321, 9.172], [8.655, 2.882, 7.023], [9.423, 1.864, 9.427], [2.934, 6.081, 13.23], [5.857, 6.775, 9.758], [3.057, 2.048, 10.566], [8.949, 1.656, 10.951], [7.491, 9.409, 8.383], [9.236, 10.458, 5.296], [0.541, 7.594, 7.814], [0.994, 8.5, 11.653], [6.641, 9.567, 5.267], [3.904, 3.24, 8.475], [10.012, 4.357, 8.845], [6.762, 9.678, 9.795], [6.643, 8.289, 7.582], [4.351, 7.237, 9.394], [8.751, 3.316, 13.25], [1.114, 0.418, 15.478], [7.672, 0.173, 7.374], [7.608, 8.141, 12.669], [0.144, 10.117, 7.581], [0.609, 8.67, 5.412], [5.844, 3.1, 6.711], [0.024, 8.908, 8.662], [0.727, 7.261, 6.213], [7.322, 1.73, 5.188], [2.513, 6.07, 11.675], [7.475, 4.012, 12.386], [3.572, 6.856, 10.75], [1.306, 0.767, 5.656], [0.179, 10.134, 5.951], [3.826, 9.605, 12.66], [0.671, 2.4, 7.629], [9.168, 4.545, 14.234], [3.73, 6.478, 6.48], [7.495, 7.1, 5.453], [5.02, 0.937, 9.257], [7.357, 3.101, 6.094], [7.483, 2.652, 19.183], [6.384, 2.958, 15.899], [7.472, 7.222, 23.384], [1.4, 3.706, 19.761], [9.584, 1.455, 17.16], [8.62, 1.972, 23.812], [2.117, 8.011, 18.448], [8.946, 3.723, 21.999], [10.282, 5.215, 20.208], [10.312, 8.833, 20.1], [3.37, 5.468, 23.81], [0.972, 3.719, 21.806], [0.933, 8.971, 23.765], [1.16, 1.882, 17.094], [7.818, 1.505, 16.125], [8.622, 8.97, 23.812], [4.517, 3.378, 16.356], [6.221, 3.724, 21.8], [3.253, 6.434, 17.56], [5.879, 3.765, 19.708], [0.768, 7.039, 19.622], [7.473, 3.722, 23.386], [3.376, 8.975, 23.809], [6.18, 8.973, 23.754], [4.812, 8.974, 22.279], [10.152, 2.369, 20.01], [10.064, 8.972, 22.29], [3.375, 1.972, 23.808], [9.154, 6.659, 15.757], [3.692, 3.722, 21.991], [5.934, 5.776, 13.58], [5.179, 3.618, 11.103], [3.018, 2.14, 16.121], [3.696, 7.223, 21.999], [7.368, 9.046, 19.847], [4.812, 1.974, 22.279], [7.475, 0.221, 23.386], [0.931, 1.974, 23.767], [10.063, 1.973, 22.291], [2.225, 3.721, 23.389], [6.104, 0.104, 19.588], [4.995, 1.856, 20.184], [8.945, 7.225, 21.994], [6.175, 5.473, 23.756], [2.225, 7.222, 23.39], [6.222, 7.221, 21.798], [0.974, 7.225, 21.805], [5.074, 5.57, 20.254], [3.695, 0.225, 21.992], [7.44, 5.278, 19.432], [3.421, 0.216, 13.767], [2.23, 0.222, 23.391], [3.498, 7.96, 16.056], [6.448, 7.128, 19.584], [7.315, 0.294, 17.873], [8.633, 4.275, 16.95], [4.228, 5.292, 15.961], [0.928, 5.476, 23.758], [4.601, 3.865, 18.19], [8.618, 5.475, 23.809], [4.809, 5.472, 22.281], [4.376, 6.741, 14.388], [6.179, 1.975, 23.753], [4.729, 9.211, 20.236], [2.244, 5.524, 19.244], [8.947, 3.974, 18.928], [5.014, 7.299, 18.198], [8.948, 0.222, 22.0], [0.974, 0.221, 21.81], [6.223, 0.221, 21.799], [10.464, 4.869, 16.084], [10.059, 5.475, 22.285], [9.962, 6.537, 18.174], [6.97, 6.663, 11.59], [4.676, 10.426, 18.038], [3.411, 2.954, 13.046], [9.414, 10.439, 18.881], [0.46, 3.783, 17.916], [7.306, 5.431, 15.315], [1.533, 6.084, 16.408], [1.44, 8.948, 16.454], [8.47, 1.989, 14.184], [6.161, 7.355, 15.536], [8.704, 9.815, 13.375], [5.774, 8.994, 16.602], [2.974, 0.056, 19.477], [4.622, 8.434, 13.407], [0.759, 3.153, 15.372], [7.319, 10.296, 15.28], [1.964, 1.697, 14.0], [7.542, 7.529, 17.742], [2.327, 2.169, 18.948], [4.86, 10.196, 11.555], [1.216, 0.028, 18.088]]}, "structure_after_r2SCAN": {"cell_angstrom": [10.5, 10.5, 29.0], "elements": "O O O O Si O Si O O O O O Si O O Si Si Si O Si Si O O O Si O Si O O Si O O O Si O O O O O Si Si O O Si O O O O O Si Si O O O O O O Si Si O Si O O O Si Si O O Si O O Si O O Hf Hf O O O O O O O O O Hf Hf O Hf O Hf Hf Hf Hf O O Hf O Hf O O O O O O O O Hf Hf O Hf Hf Hf O O O Hf O O O O O O Hf O Hf O O O O O O Hf Hf O O O Hf O O O O Hf Hf O Ce O O Ce O Dy O Dy O O Dy Ce Dy O O O Ce O O O O", "tags": "1011000011011110101110010000111011011111000100010111010000001110010100101121121211222112121112222122121112122222112222212112111112122121111222121111111111111111111111", "positions_angstrom": [[1.063, 6.811, 11.209], [8.443, 6.073, 7.729], [0.373, 8.779, 12.969], [4.278, 8.851, 9.301], [9.724, 2.888, 8.21], [2.887, 0.908, 7.914], [4.263, 3.494, 6.882], [10.034, 6.24, 5.719], [0.666, 9.1, 10.116], [2.62, 8.905, 11.726], [4.219, 4.968, 6.216], [8.839, 6.358, 10.369], [3.683, 1.753, 9.048], [7.354, 1.932, 10.817], [9.793, 2.692, 11.7], [7.697, 0.242, 5.74], [3.718, 3.308, 11.42], [8.454, 5.959, 6.096], [9.673, 8.872, 15.876], [6.841, 3.471, 10.886], [8.948, 7.463, 16.276], [3.634, 6.554, 8.077], [2.22, 6.694, 5.913], [2.55, 4.385, 11.091], [1.938, 1.7, 6.828], [7.77, 4.581, 5.505], [6.352, 8.117, 5.999], [4.83, 7.526, 5.855], [7.478, 4.285, 9.634], [5.17, 10.046, 9.926], [9.224, 0.181, 11.572], [3.028, 2.708, 6.126], [8.902, 8.816, 8.879], [8.704, 5.328, 9.164], [8.655, 2.882, 7.023], [9.405, 1.728, 9.291], [2.722, 6.107, 13.018], [5.924, 6.829, 9.664], [3.12, 1.992, 10.579], [8.949, 1.527, 10.812], [7.491, 9.409, 8.383], [9.236, 10.458, 5.296], [0.541, 7.594, 7.814], [1.074, 8.413, 11.553], [6.641, 9.567, 5.267], [3.904, 3.24, 8.475], [10.012, 4.357, 8.845], [6.742, 9.638, 9.819], [6.643, 8.289, 7.582], [4.396, 7.205, 9.361], [8.923, 3.277, 12.94], [0.568, 0.534, 14.523], [7.672, 0.173, 7.374], [7.863, 8.382, 12.92], [0.144, 10.117, 7.581], [0.609, 8.67, 5.412], [5.844, 3.1, 6.711], [0.024, 8.908, 8.662], [0.727, 7.261, 6.213], [7.322, 1.73, 5.188], [2.416, 5.969, 11.461], [7.488, 3.911, 12.344], [3.606, 6.666, 10.646], [1.306, 0.767, 5.656], [0.179, 10.134, 5.951], [3.817, 9.619, 12.513], [0.671, 2.4, 7.629], [9.453, 4.643, 13.574], [3.73, 6.478, 6.48], [7.495, 7.1, 5.453], [5.059, 0.926, 9.123], [7.357, 3.101, 6.094], [7.227, 2.836, 17.853], [6.176, 3.17, 15.081], [7.306, 7.215, 22.578], [1.255, 3.642, 18.99], [9.428, 1.372, 16.603], [8.454, 1.965, 23.006], [2.112, 8.033, 17.842], [8.78, 3.716, 21.193], [10.154, 5.246, 19.409], [10.214, 8.805, 19.276], [3.203, 5.461, 23.004], [0.806, 3.712, 21.001], [0.767, 8.964, 22.959], [0.958, 1.799, 16.405], [7.605, 1.886, 15.847], [8.455, 8.963, 23.007], [4.23, 3.347, 15.385], [6.054, 3.717, 20.994], [3.191, 6.498, 16.886], [5.675, 3.781, 18.79], [0.686, 6.997, 18.836], [7.306, 3.715, 22.58], [3.209, 8.968, 23.003], [6.013, 8.966, 22.948], [4.645, 8.967, 21.473], [9.908, 2.513, 19.222], [9.897, 8.966, 21.484], [3.208, 1.966, 23.002], [8.95, 6.516, 15.0], [3.525, 3.715, 21.186], [5.917, 5.981, 12.721], [5.232, 3.584, 10.936], [2.812, 1.954, 15.475], [3.53, 7.216, 21.193], [7.264, 9.085, 19.196], [4.645, 1.967, 21.473], [7.309, 0.214, 22.58], [0.764, 1.967, 22.961], [9.897, 1.966, 21.485], [2.059, 3.714, 22.583], [5.845, 0.07, 18.866], [4.961, 1.897, 19.375], [8.778, 7.218, 21.188], [6.008, 5.466, 22.95], [2.059, 7.215, 22.584], [6.056, 7.214, 20.992], [0.808, 7.218, 21.0], [4.906, 5.565, 19.414], [3.528, 0.218, 21.186], [7.328, 5.352, 18.625], [3.158, 0.04, 13.637], [2.063, 0.215, 22.585], [3.488, 7.988, 15.377], [6.346, 7.148, 18.849], [7.17, 0.364, 17.345], [8.588, 4.134, 16.091], [3.967, 5.3, 15.284], [0.761, 5.47, 22.952], [4.411, 3.731, 17.294], [8.451, 5.468, 23.003], [4.642, 5.465, 21.475], [4.419, 6.713, 13.808], [6.013, 1.968, 22.947], [4.58, 9.095, 19.436], [2.11, 5.47, 18.434], [8.84, 4.031, 18.118], [4.991, 7.308, 17.434], [8.781, 0.215, 21.194], [0.807, 0.214, 21.004], [6.056, 0.214, 20.994], [10.463, 4.978, 15.387], [9.893, 5.468, 21.479], [9.826, 6.605, 17.351], [7.185, 7.402, 11.332], [4.556, 10.319, 17.231], [3.656, 2.995, 13.021], [9.063, 10.03, 17.936], [0.362, 3.805, 17.155], [7.256, 5.233, 14.39], [1.375, 6.39, 15.677], [1.407, 8.841, 15.201], [8.595, 2.065, 13.962], [6.099, 7.051, 15.046], [8.986, 10.106, 13.617], [5.713, 9.01, 15.738], [2.705, -0.281, 18.49], [4.858, 8.586, 13.197], [0.812, 3.226, 14.675], [7.1, 10.61, 14.889], [1.765, 1.739, 13.362], [7.606, 7.946, 17.042], [2.017, 1.968, 18.261], [4.773, 10.371, 11.442], [1.172, -0.163, 16.957]]}, "notes_on_the_results": {"known_limit": "Where our DFT code holds a lanthanide's 4f shell in the core, it uses pslibrary's PAW files with an added f projector. That projector was set by agreement with VASP, so a repeat in VASP isn't wholly independent. "}, "run_times": ["melt and quench of 2 cells with the learned potential PET-MAD, 64 runs (166 atoms): 2,069 to 6,482 s each on 4 vCPUs (AMD EPYC, Intel Xeon).", "r²SCAN relaxation in our DFT code, 128 runs (166 atoms): 449 to 12,205 s each on 16 vCPUs (AMD EPYC, Intel Xeon).", "HSE06 single point in our DFT code, 3 runs (166 atoms): 586 to 864 s each on 16 vCPUs (AMD EPYC, Intel Xeon)."]}